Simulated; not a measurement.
{"formula": "Mg3Hg2Se5", "space_group": "I-4m2", "property": "large polarons", "method": {"name": "r²SCAN+rVV10, by Fröhlich's model and Feynman's solution of it, from the band masses, the Born charges and the vibrations at Γ, with the response to a field in r²SCAN", "program": "dft", "known_error": "In our tests on six simple semiconductors and halides, the electrons' coupling lay within 20% of the value that follows from measurements in five (listed by Devreese, arXiv:cond-mat/0004497) and was half of it in CuCl (whose measured phonon we took from memory), and holes, edges of d or f bands and compounds of Pb, Bi or Po weren't tested."}, "notes": ["Spin–orbit coupling is left out. Where the edge is made of the p, d or f levels of Hg or Se, it can change a mass severalfold, and the other values change with the mass.", "Masses are in electron masses, at the polar phonons' energy from each band edge, and α is the Fröhlich coupling. The model leaves out short-range forces, which can trap a carrier whatever its α.", "The remaining notes are on the crystal's structure and ground state.", "Without spin–orbit coupling, a narrow gap in r²SCAN+rVV10 of a compound of Sb, Te, Hg or Tl can be too wide as well as too narrow."], "caution": "Some of these results are doubtful; see the notes after them.", "structure": {"cell": {"a": 4.263, "c": 29.93}, "sites": [["Mg", "2a", 0, 0, 0], ["Mg", "4e", 0, 0, 0.4035], ["Hg", "4e", 0, 0, 0.1972], ["Se", "2c", 0, 0.5, 0.25], ["Se", "4f", 0, 0.5, 0.0483], ["Se", "4f", 0, 0.5, 0.6441]], "relaxed_in": "r²SCAN+rVV10", "starting_structure": "a calculated one, made by putting other elements into a structure from the Materials Project or the Crystallography Open Database and relaxing it with the learned potential PET-OMat"}, "values": {"electron_frohlich_coupling": null, "electron_polaron_binding_meV": null, "electron_polaron_mass_m_e": null, "hole_frohlich_coupling": null, "hole_polaron_binding_meV": null, "hole_polaron_mass_m_e": null, "mean_longitudinal_polar_phonon_meV": null}, "ground_state": {"method": "r²SCAN+rVV10", "program": "dft", "energy_above_hull_meV_per_atom": 32, "magnetic_order": "none"}, "notes_on_the_results": {"notes": ["A polar vibration is so soft that the coupling depends on small errors in the forces. The lowest polar one lies at 13 cm⁻¹, and its kinetic energy is 84% Hg and 15% Se.", "ε∞ is 6.32 and ε₀ is 11.6, and 1/ε∞ − 1/ε₀, as a mean over directions, is 0.0716. The longitudinal polar modes that screen most lie between 4 and 40 meV. One mean stands for them only roughly. Of all this, only ε∞ counts as a value.", "Electrons, at Γ: the conductivity mass is 0.14, and α uses ⟨√m⟩² = 0.15. Summed over the polar modes, α is 0.77, and with a mean phonon of 20 meV the length √(ħ/2mω) is 36.0 Å. The polaron is bound by 15.7 meV, and its mass is 0.17. None of these numbers for the electrons counts as a value, since they rest on that soft vibration.", "Holes, at Γ: the conductivity mass is 0.72, and α uses ⟨√m⟩² = 0.97, over 2 bands. Summed over the polar modes, α is 1.93, and with a mean phonon of 21 meV the length √(ħ/2mω) is 13.7 Å. The polaron is bound by 41.6 meV, and its mass is 1.3. With the band's anisotropy, the coupling is taken to add to the polaron's mass as α = 2.72 would in a round band. The bands' mixing, which is left out, would make the polaron heavier. By direction and band, the masses run from about 0.14 to 9.1 or more, so one mass stands for them only roughly. None of these numbers for the holes counts as a value, since they rest on that soft vibration.", "The lowest vibration at Γ, at 13 cm⁻¹, is too near zero to tell whether the crystal would distort.", "With so narrow a calculated gap, ε∞ and a light band's mass can be far off, and the polarons' values with them."]}, "run_times": {"this_property": ["r²SCAN+rVV10 finite-difference Γ-point phonons with their ground state (10 atoms, 100 k-points): 3.9 min on 16 vCPUs (Intel Xeon).", "r²SCAN DFPT permittivity and Born charges with their ground state, 2 runs (10 atoms): 3.5 min (100 k-points, 480-point k-mesh for the field's response in a reduced basis) and 7.9 min (324 k-points, 1,296-point k-mesh for the field's response in a reduced basis) on 16 vCPUs (AMD EPYC).", "r²SCAN+rVV10 single point with band energies (10 atoms, 100 k-points, bands at 49 k-points): 11 s on 16 vCPUs (AMD EPYC).", "r²SCAN+rVV10 single point with band energies (10 atoms, 100 k-points, bands at 4 k-points): 20 s on 4 vCPUs (AMD EPYC).", "Together these used 4.2 vCPU-hours."]}}